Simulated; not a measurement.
{"material": "amorphous SiO₂/largely crystalline HfO₂ with an oxide layer of 75% Sc and 25% Bi", "family": "dipole layers between amorphous silica and largely crystalline hafnia", "design": {"dopant": "Bi", "codopant": "Sc", "share": 75}, "added_cations_1e14_per_cm2": {"Bi": 1.81, "Sc": 5.44}, "method": "Learned potentials made this structure. NEP89 quenched the two films, and PET-MAD relaxed them, and then, with every mass set to 25 u, melted the middle of the stack at 5000 K, held it at 3200 K for 4.5 ps, cooled it to 1400 K in 9 ps and then to 100 K, and relaxed it. r²SCAN at 500 eV (PAW, Γ point, dipole correction) then relaxed it for up to 12 steps, towards 0.12 eV/Å. Atoms tagged 0 stayed where the potentials put them, and those tagged 2 moved as one body. The undoped stacks' and crystalline oxides' values were calculated beforehand in the DFT code, with the same PAW files. A threshold shift is the vacuum step of a blank, which is the same stack with a layer of HfO₂, less this stack's.", "check_against_measurements": "This method missed its check: for six elements, differences between mean shifts were 0.32 V off, where 0.25 was allowed and predicting no change gives 0.44. That supports a large change's direction, and not its size. The other quantities are unchecked. No measured shift was compared for Bi. Measured with Sc alone, in other stacks: −0.05 V for a whole film of its oxide, with fixed charge taken out (Adachi et al., ECS Transactions 11(4), 157, 2007).", "limits": "There is no silicon channel, gate metal or fixed charge, and the layer was put at the interface by hand. The potentials have no explicit long-range electrostatics. PET-MAD's energies favour large dipoles more than r²SCAN's do, so it probably exaggerates differences between layers. The slab's free faces can set its gap. The melt's height is fixed by an assumed volume for each oxide, which the added thickness mostly repeats.", "note": "This is one small glass. Its step scatters from glass to glass by 0.6 to 1.2 V, depending on the layer, so only the mean of many is a prediction. A state's shares are as the DFT code divides it among the atoms, and another division would give other shares.", "zero_of_the_shifts": "The blank only adds HfO₂ to HfO₂, which should shift nothing, yet its vacuum step lies 0.26 ± 0.05 V from that of the stack with no layer, for an unknown cause. So the zero of these shifts is unsure by about that much, and those from the blank were mostly more negative than the measured ones.", "threshold_shift_of_all_cells_V": {"mean": -0.292, "standard_error": 0.066, "cells": 126, "mean_from_the_stack_with_no_layer": -0.022}, "r2SCAN": {"vacuum_step_hafnia_less_silica_eV": -1.52, "slab_gap_eV": 4.148, "highest_filled_state_shares": {"O": 0.92, "Si": 0.02, "Hf": 0.01, "Bi": 0.03, "Sc": 0.02}, "lowest_empty_state_shares": {"O": 0.42, "Si": 0.01, "Hf": 0.04, "Bi": 0.42, "Sc": 0.11}, "threshold_shift_V": -0.342, "largest_force_left_eV_per_angstrom": 0.196, "dopants": {"Bi": {"effective_coordination_number": 3.34, "oxygen_bond_angstrom": 2.172, "share_of_its_oxygens_on_Si": 0.5, "share_of_its_oxygens_on_Hf": 0.0}, "Sc": {"effective_coordination_number": 4.64, "oxygen_bond_angstrom": 2.07, "share_of_its_oxygens_on_Si": 0.22, "share_of_its_oxygens_on_Hf": 0.7}}, "Si_O_Si_bridges": 44, "oxygens_on_one_Si": 8, "O_O_bonds": 0}, "structure_from_the_learned_potentials": {"cell_angstrom": [10.5, 10.5, 29.0], "elements": "O O O O Si O Si O O O O O Si O O Si Si Si O Si Si O O O Si O Si O O Si O O O Si O O O O O Si Si O O Si O O O O O Si Si O O O O O O Si Si O Si O O O Si Si O O Si O O Si O Hf Hf O O O O O O O O O O O O Hf O O Hf Hf O O O Hf Hf O O Hf O Hf Hf O Hf Hf Hf Hf O O Hf O Hf O O O O O O O O O O Hf O O O O Hf Hf Hf Hf O O O O Hf O Hf O O Hf O O O O Bi Sc Sc O Bi Sc O O O O O O Sc Sc O Sc O O", "tags": "01001111001000010100011011110001001000001110110010001011111100011010110121211222221112211222122211121112112111222212111121112122211212222221211111111111111111111111", "positions_angstrom": [[7.958, 3.794, 7.655], [6.06, 8.476, 10.07], [5.118, 6.359, 5.355], [9.864, 5.05, 6.104], [2.891, 9.725, 9.518], [0.805, 2.837, 9.801], [3.425, 4.508, 10.97], [6.36, 10.06, 12.08], [9.252, 0.925, 7.807], [0.346, 1.408, 5.674], [3.236, 6.118, 10.878], [6.62, 9.999, 7.669], [1.799, 3.466, 8.618], [5.679, 4.941, 7.444], [5.818, 0.955, 5.496], [0.164, 7.745, 12.222], [1.825, 1.175, 6.351], [5.984, 8.51, 11.713], [1.164, 7.209, 6.562], [4.845, 2.131, 6.047], [5.746, 4.946, 5.811], [6.521, 3.713, 9.697], [8.693, 0.934, 12.482], [1.703, 10.051, 6.357], [0.945, 1.321, 10.388], [6.549, 2.215, 11.78], [8.09, 6.319, 11.779], [7.493, 4.8, 11.947], [5.318, 7.782, 7.685], [0.31, 5.913, 7.136], [3.46, 8.271, 6.01], [4.91, 4.24, 11.577], [8.858, 8.914, 8.836], [5.643, 9.071, 8.618], [2.796, 8.858, 10.855], [2.117, 8.838, 8.435], [7.311, 4.863, 5.346], [4.976, 3.59, 5.295], [1.847, 2.175, 7.639], [2.095, 8.552, 6.837], [9.413, 7.5, 9.434], [10.371, 9.076, 13.054], [7.709, 0.546, 10.035], [9.296, 1.217, 6.177], [5.555, 0.35, 16.553], [3.145, 3.897, 9.462], [4.357, 10.012, 8.936], [9.771, 6.56, 8.162], [8.303, 6.601, 10.199], [6.4, 3.652, 8.128], [5.002, 7.804, 6.085], [8.697, 2.614, 5.601], [0.053, 7.826, 10.568], [8.28, 0.032, 5.628], [10.281, 0.291, 10.023], [6.832, 1.674, 14.738], [1.726, 7.283, 12.582], [8.958, 0.03, 9.128], [7.357, 0.8, 11.626], [4.559, 7.923, 12.309], [6.719, 10.214, 6.032], [3.318, 1.574, 5.773], [5.481, 2.404, 7.557], [1.11, 1.238, 12.012], [6.085, 0.252, 14.989], [8.514, 4.124, 6.159], [2.343, 0.7, 9.836], [6.064, 8.851, 5.407], [6.42, 3.746, 11.288], [7.07, 7.459, 12.306], [1.253, 4.799, 7.868], [3.094, 7.515, 11.696], [6.266, 2.418, 21.881], [8.827, 9.361, 19.542], [7.73, 2.415, 23.274], [10.116, 7.618, 19.892], [10.133, 4.145, 20.059], [1.013, 5.918, 21.884], [1.013, 9.422, 21.881], [1.016, 2.421, 21.891], [8.988, 9.431, 21.684], [3.777, 7.672, 23.64], [7.568, 7.718, 19.844], [10.169, 2.429, 18.061], [2.612, 4.969, 15.142], [6.583, 4.164, 23.703], [3.74, 9.432, 21.685], [1.013, 0.791, 18.382], [7.65, 0.6, 19.819], [3.775, 4.17, 23.651], [5.153, 7.666, 22.175], [7.735, 5.915, 23.273], [7.231, 4.238, 16.277], [1.338, 7.671, 23.693], [8.991, 2.419, 21.692], [5.147, 0.668, 22.173], [6.282, 4.131, 18.049], [2.113, 5.725, 17.888], [7.526, 9.33, 17.861], [10.397, 0.671, 22.176], [7.442, 6.152, 17.908], [6.044, 7.661, 18.275], [3.36, 9.504, 19.597], [6.588, 7.666, 23.699], [3.497, 5.889, 19.576], [6.132, 0.688, 18.425], [7.735, 9.42, 23.27], [3.584, 2.507, 19.595], [10.155, 0.668, 20.002], [7.65, 4.134, 19.536], [2.485, 5.918, 23.27], [6.262, 9.417, 21.885], [2.484, 2.419, 23.279], [9.023, 4.17, 23.647], [2.324, 7.794, 19.318], [1.331, 0.668, 23.702], [9.52, 0.666, 15.452], [2.318, 4.203, 19.935], [7.556, 2.135, 17.792], [4.939, 9.416, 18.387], [9.022, 0.668, 23.648], [10.31, 9.504, 17.979], [4.854, 4.219, 20.054], [8.723, 6.013, 19.605], [6.58, 0.668, 23.699], [4.84, 0.773, 20.051], [3.773, 0.671, 23.647], [1.334, 4.172, 23.705], [10.4, 7.671, 22.171], [8.776, 2.348, 19.544], [0.798, 7.587, 17.731], [10.399, 4.168, 22.179], [4.861, 7.479, 19.987], [8.99, 5.921, 21.687], [9.027, 7.672, 23.64], [3.742, 5.916, 21.687], [2.484, 9.423, 23.268], [3.74, 2.423, 21.693], [5.147, 4.164, 22.178], [10.063, 5.716, 17.994], [6.264, 5.914, 21.888], [0.932, 4.099, 18.476], [2.194, 7.864, 16.335], [5.043, 2.502, 18.158], [4.807, 5.682, 17.954], [9.538, 6.536, 12.56], [2.95, 1.832, 12.98], [3.418, 6.283, 16.329], [10.204, 0.486, 13.544], [1.459, 2.237, 14.352], [0.951, 4.355, 14.111], [8.742, 9.386, 16.131], [2.176, 2.506, 18.045], [9.66, 7.543, 16.239], [2.53, 10.123, 17.69], [4.973, 7.723, 16.448], [4.562, 10.357, 14.457], [7.187, 9.543, 14.967], [8.278, 2.457, 15.844], [3.969, 9.46, 16.314], [2.485, 3.756, 12.067], [8.785, 5.674, 16.351], [9.801, 4.104, 15.56], [2.282, 0.734, 19.948]]}, "structure_after_r2SCAN": {"cell_angstrom": [10.5, 10.5, 29.0], "elements": "O O O O Si O Si O O O O O Si O O Si Si Si O Si Si O O O Si O Si O O Si O O O Si O O O O O Si Si O O Si O O O O O Si Si O O O O O O Si Si O Si O O O Si Si O O Si O O Si O Hf Hf O O O O O O O O O O O O Hf O O Hf Hf O O O Hf Hf O O Hf O Hf Hf O Hf Hf Hf Hf O O Hf O Hf O O O O O O O O O O Hf O O O O Hf Hf Hf Hf O O O O Hf O Hf O O Hf O O O O Bi Sc Sc O Bi Sc O O O O O O Sc Sc O Sc O O", "tags": "01001111001000010100011011110001001000001110110010001011111100011010110121211222221112211222122211121112112111222212111121112122211212222221211111111111111111111111", "positions_angstrom": [[7.958, 3.794, 7.655], [6.086, 8.439, 10.04], [5.118, 6.359, 5.355], [9.864, 5.05, 6.104], [2.882, 9.739, 9.52], [0.77, 2.83, 9.771], [3.288, 4.501, 10.975], [6.189, 10.105, 11.948], [9.252, 0.925, 7.807], [0.346, 1.408, 5.674], [3.084, 6.117, 10.822], [6.62, 9.999, 7.669], [1.799, 3.466, 8.618], [5.679, 4.941, 7.444], [5.818, 0.955, 5.496], [0.14, 7.676, 12.218], [1.825, 1.175, 6.351], [5.946, 8.506, 11.675], [1.164, 7.209, 6.562], [4.845, 2.131, 6.047], [5.746, 4.946, 5.811], [6.486, 3.797, 9.692], [8.455, 0.986, 12.552], [1.703, 10.051, 6.357], [0.941, 1.331, 10.411], [6.433, 2.274, 11.714], [8.051, 6.34, 11.744], [7.373, 4.857, 11.973], [5.318, 7.782, 7.685], [0.31, 5.913, 7.136], [3.46, 8.271, 6.01], [4.8, 4.324, 11.58], [8.858, 8.914, 8.836], [5.643, 9.071, 8.618], [2.776, 8.855, 10.838], [2.117, 8.838, 8.435], [7.311, 4.863, 5.346], [4.976, 3.59, 5.295], [1.847, 2.175, 7.639], [2.095, 8.552, 6.837], [9.4, 7.494, 9.424], [10.215, 8.979, 13.03], [7.689, 0.574, 10.017], [9.296, 1.217, 6.177], [4.097, -0.001, 15.874], [3.138, 3.887, 9.446], [4.357, 10.012, 8.936], [9.771, 6.56, 8.162], [8.27, 6.593, 10.171], [6.4, 3.652, 8.128], [5.002, 7.804, 6.085], [8.697, 2.614, 5.601], [0.038, 7.772, 10.571], [8.28, 0.032, 5.628], [10.254, 0.302, 10.055], [5.774, 1.301, 14.35], [1.716, 7.332, 12.622], [8.956, 0.039, 9.135], [7.2, 0.844, 11.563], [4.562, 7.81, 12.216], [6.719, 10.214, 6.032], [3.318, 1.574, 5.773], [5.481, 2.404, 7.557], [1.023, 1.254, 12.032], [4.874, -0.045, 14.411], [8.514, 4.124, 6.159], [2.315, 0.702, 9.824], [6.064, 8.851, 5.407], [6.284, 3.81, 11.267], [7.123, 7.548, 12.298], [1.253, 4.799, 7.868], [3.054, 7.506, 11.651], [4.7, 2.065, 21.221], [7.295, 9.023, 18.918], [6.164, 2.063, 22.614], [8.568, 7.253, 19.303], [8.588, 3.776, 19.403], [-0.553, 5.566, 21.224], [-0.553, 9.07, 21.221], [-0.55, 2.069, 21.231], [7.422, 9.079, 21.024], [2.211, 7.319, 22.98], [6.023, 7.38, 19.194], [8.54, 2.183, 17.338], [1.227, 4.587, 14.567], [5.017, 3.811, 23.043], [2.174, 9.08, 21.025], [-0.606, 0.46, 17.514], [6.078, 0.246, 19.223], [2.209, 3.817, 22.991], [3.587, 7.314, 21.515], [6.169, 5.562, 22.613], [5.96, 3.844, 15.705], [-0.228, 7.318, 23.033], [7.425, 2.066, 21.032], [3.581, 0.316, 21.513], [4.809, 3.771, 17.384], [0.622, 5.392, 17.258], [6.044, 9.02, 17.233], [8.831, 0.319, 21.516], [5.95, 5.841, 17.216], [4.538, 7.316, 17.623], [1.785, 9.231, 18.92], [5.022, 7.314, 23.039], [2.01, 5.517, 18.921], [4.607, 0.342, 17.792], [6.169, 9.067, 22.61], [2.001, 2.15, 18.912], [8.599, 0.373, 19.262], [6.096, 3.823, 18.899], [0.919, 5.566, 22.61], [4.696, 9.065, 21.225], [0.918, 2.067, 22.618], [7.457, 3.818, 22.987], [0.799, 7.495, 18.675], [-0.235, 0.316, 23.042], [8.638, 0.283, 15.385], [0.777, 3.851, 19.273], [6.01, 1.799, 17.227], [3.382, 9.068, 17.695], [7.456, 0.315, 22.988], [8.824, 9.057, 17.433], [3.306, 3.867, 19.384], [7.18, 5.685, 18.958], [5.014, 0.316, 23.039], [3.266, 0.414, 19.381], [2.207, 0.319, 22.987], [-0.232, 3.82, 23.045], [8.834, 7.319, 21.511], [7.229, 2.009, 18.927], [-0.661, 7.202, 17.136], [8.833, 3.815, 21.519], [3.352, 7.108, 19.319], [7.424, 5.568, 21.027], [7.461, 7.32, 22.98], [2.176, 5.564, 21.027], [0.918, 9.07, 22.608], [2.174, 2.071, 21.033], [3.581, 3.812, 21.518], [8.559, 5.399, 17.388], [4.698, 5.562, 21.228], [-0.602, 3.78, 17.82], [0.736, 7.54, 15.75], [3.497, 2.164, 17.485], [3.33, 5.349, 17.28], [9.523, 6.428, 12.516], [2.471, 2.025, 13.403], [1.954, 5.98, 15.681], [9.851, 0.316, 13.652], [0.474, 1.911, 14.366], [-0.34, 3.781, 13.555], [7.449, 9.036, 15.607], [0.59, 2.184, 17.369], [8.243, 7.2, 15.606], [1.024, 9.867, 16.918], [3.508, 7.417, 15.754], [3.424, 10.333, 13.596], [5.886, 9.186, 14.432], [7.172, 2.14, 15.482], [2.51, 9.118, 15.683], [2.293, 3.774, 11.994], [7.376, 5.355, 15.701], [8.586, 3.809, 15.035], [0.684, 0.393, 19.185]]}, "run_times": ["melt and quench of 2 cells with the learned potential PET-MAD, 64 runs (164 atoms): 3,296 to 5,388 s each on 4 vCPUs (AMD EPYC).", "r²SCAN relaxation, 126 runs (164 atoms): 92 to 1,962 s each on 16 vCPUs (AMD EPYC, Intel Xeon).", "HSE06 single point, 4 runs (164 atoms): 405 to 858 s each on 16 vCPUs (AMD EPYC, Intel Xeon)."]}